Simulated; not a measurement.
{"material": "amorphous Zn₅₅Si₁₉In₁₇W₉ oxide", "family": "amorphous oxide semiconductors", "design": {"base": "Zn", "second": "In", "second_percent": 17, "third": "W", "third_percent": 9, "fourth": "Si", "fourth_percent": 19}, "nominal_atomic_percent": {"In": 6.92, "O": 59.27, "Si": 7.74, "W": 3.67, "Zn": 22.4}, "method": "One cell of this glass, which learned potentials quenched from the melt and DFT then relaxed. One cell's values scatter about the glass's. Springs kept the hot anions from pairing. So fast a quench leaves more disorder than a real glass has, and the composition may really crystallise or unmix. VASP then calculated the cells in r²SCAN+rVV10 at one k-point, without spin. A cell counts as relaxed if no force is over 0.15 eV/Å. A learned potential proposes how the ions follow a strain or a field, and directions in which it slides are pinned. That can leave one cell's modulus a fifth too high. The moduli are Voigt's averages, an upper bound. Neighbours are counted within 1.32 times the cation's usual distance to its three nearest anions, and their means are over the cations. The mean bond length averages each kind of bond's median. The formation energy is from the elements' crystals and molecules, whose runs had their own cutoff and k-meshes, with no correction. The electrons' responses are plain r²SCAN's. ε∞ is from our DFT code, by perturbation theory on a 3×3×3 mesh, with the cells as VASP had relaxed them. The ions' part of κ is VASP's, with Born charges from a finite field at one k-point. The spectrum is VASP's, of independent electrons on a 3×3×3 mesh, with the empty bands raised by HSE06's shift. Tauc's line is fitted where α is 30,000 to 200,000 per cm, and no gap is given where it ends well below the cells' lowest transitions. The index is at 633 nm, from our DFT code's ε∞, with that spectrum's dispersion.", "check_against_measurements": {"summary": "Against measurements on dense films and bulk glasses of oxides and oxynitrides, this method's mean error, and its root-mean-square error in a change, were: density 1% low and 5% (45 cases); Young's modulus 18% low and 21% (29 cases); index 1% high and 3% (34 cases); dielectric constant κ 3% low and 37% (76 cases); Tauc gap 13% low and 23% (31 cases, and 1 with no value). Over amorphous materials of all sorts, they were 1% high and 2% for 50 bond lengths, and 1% high and 13% for 53 coordination numbers. No formation energy or thermal conductivity was compared. Those cases had ε∞ from VASP's finite field at one k-point, so the index and κ with our DFT code's ε∞ haven't been compared with measurements.", "properties": {"density": {"bar": "met", "least_change_taken_as_resolved": "12%"}, "Young's modulus": {"bar": "missed, with an error in a change of 21% (23% among films), against a bar of 11% and 64% for predicting no change", "least_change_taken_as_resolved": "26%"}, "refractive index": {"bar": "missed, with an error in a change of 4.1% among films, against a bar of 3.5% and 19% for predicting no change", "least_change_taken_as_resolved": "7%"}, "dielectric constant κ": {"bar": "missed, with an error in a change of 37% (45% among films), against a bar of 15% and 90% for predicting no change", "least_change_taken_as_resolved": "57%"}, "mean bond length": {"bar": "missed, with an error in a change of 2.7% among films, against a bar of 2% and 22% for predicting no change", "least_change_taken_as_resolved": "4%"}, "mean coordination number": {"bar": "missed, with an error in a change of 13% (15% among films), against a bar of 10% and 69% for predicting no change", "least_change_taken_as_resolved": "17%"}}}, "atoms_in_the_cell": {"In": 6, "O": 59, "Si": 8, "W": 4, "Zn": 22}, "density_g_per_cm3": 5.245, "youngs_modulus_gpa": 78.654, "mean_coordination": 4.525, "mean_bond_length_angstrom": 1.942, "formation_energy_ev_per_atom": -2.051, "static_dielectric_constant": 10.864, "refractive_index": 1.901, "bulk_modulus_gpa": 73.142, "shear_modulus_gpa": 29.776, "electronic_dielectric_constant": 3.492, "hse06_gap_between_levels_at_gamma_ev": 3.656, "failures": [], "structure_from_the_learned_potential": {"cubic_cell_side_angstrom": 10.963, "positions_angstrom": {"In": [[3.94, 7.196, 8.891], [7.221, 5.375, 4.492], [9.711, 2.004, 4.604], [1.798, 0.474, 4.832], [0.316, 10.004, 10.015], [4.914, 0.479, 3.601]], "O": [[0.346, 6.985, 6.84], [10.518, 3.722, 3.796], [1.135, 2.075, 6.176], [0.78, 1.933, 0.252], [7.893, 9.357, 1.513], [9.718, 2.713, 6.718], [4.536, 0.894, 8.688], [0.13, 0.759, 3.427], [10.673, 8.881, 8.364], [2.588, 8.603, 7.977], [9.643, 10.909, 10.898], [7.075, 0.086, 10.226], [10.222, 8.639, 2.667], [1.196, 10.271, 1.049], [1.984, 6.031, 8.755], [3.097, 10.391, 3.266], [3.379, 1.819, 4.506], [2.301, 4.12, 10.914], [3.511, 3.358, 7.263], [3.449, 1.805, 0.783], [2.853, 7.545, 5.012], [7.877, 3.006, 4.861], [10.042, 6.02, 9.144], [7.24, 7.671, 9.02], [5.726, 6.905, 4.495], [7.333, 4.802, 2.587], [10.39, 4.132, 1.116], [9.025, 7.005, 1.103], [2.191, 10.783, 9.432], [3.056, 4.839, 4.495], [8.883, 2.649, 9.731], [0.614, 9.868, 5.582], [4.424, 4.376, 1.511], [4.448, 4.0, 9.706], [0.699, 5.795, 2.587], [8.601, 1.304, 1.87], [8.157, 10.567, 7.818], [4.915, 9.206, 8.771], [8.013, 5.71, 6.325], [0.682, 7.89, 10.455], [5.95, 1.235, 5.634], [6.515, 2.638, 10.945], [5.906, 9.671, 3.917], [3.968, 6.395, 10.757], [1.722, 3.274, 2.297], [9.064, 0.033, 5.179], [0.641, 3.257, 8.577], [5.001, 6.259, 7.36], [7.013, 8.655, 6.0], [7.778, 4.893, 10.615], [5.658, 2.524, 3.371], [3.25, 10.862, 6.587], [10.743, 0.748, 8.154], [5.684, 4.009, 5.582], [5.996, 0.379, 1.748], [6.94, 3.628, 8.355], [7.857, 7.789, 3.553], [2.224, 7.819, 2.098], [3.938, 9.505, 0.57]], "Si": [[6.533, 8.324, 4.477], [6.304, 2.69, 4.889], [7.484, 3.475, 9.895], [2.111, 2.669, 0.783], [0.323, 4.209, 2.493], [8.747, 8.153, 2.233], [0.106, 2.193, 7.467], [3.868, 4.823, 0.049]], "W": [[7.568, 0.117, 0.997], [2.664, 9.5, 1.719], [0.417, 7.06, 8.623], [3.489, 10.327, 8.321]], "Zn": [[7.345, 10.648, 6.05], [5.223, 4.325, 7.698], [8.364, 6.666, 10.074], [6.981, 7.056, 7.241], [1.64, 8.336, 6.161], [10.616, 3.278, 10.304], [4.739, 2.009, 10.294], [2.409, 4.061, 8.736], [8.892, 0.788, 9.17], [8.341, 3.97, 6.982], [4.172, 6.271, 5.545], [2.066, 6.443, 3.743], [10.285, 9.949, 4.052], [10.652, 0.828, 1.484], [6.919, 9.525, 8.909], [4.304, 1.678, 6.735], [8.729, 5.025, 1.393], [6.212, 3.548, 1.698], [10.041, 10.206, 6.971], [3.689, 3.533, 3.192], [0.37, 7.254, 1.291], [2.433, 3.466, 5.635]]}}, "structure_relaxed_by_dft": {"cubic_cell_side_angstrom": 10.847, "positions_angstrom": {"In": [[3.937, 7.148, 8.863], [7.215, 5.336, 4.482], [9.594, 1.977, 4.523], [1.784, 0.443, 4.757], [0.262, 9.95, 9.822], [4.859, 0.49, 3.534]], "O": [[0.366, 6.806, 6.766], [10.442, 3.727, 3.838], [1.121, 2.009, 6.114], [0.77, 1.912, 0.236], [7.779, 9.29, 1.48], [9.583, 2.597, 6.668], [4.514, 0.882, 8.576], [0.147, 0.764, 3.379], [10.474, 8.708, 8.248], [2.506, 8.507, 7.963], [9.463, 10.806, 10.774], [6.951, 0.097, 10.053], [10.136, 8.547, 2.588], [1.138, 10.162, 0.978], [2.01, 5.956, 8.717], [3.056, 10.316, 3.154], [3.35, 1.823, 4.485], [2.311, 4.058, 10.82], [3.449, 3.336, 7.201], [3.424, 1.716, 0.834], [2.872, 7.579, 4.96], [7.811, 3.022, 4.814], [9.972, 5.829, 9.112], [7.115, 7.559, 8.975], [5.657, 6.797, 4.426], [7.26, 4.789, 2.581], [10.296, 4.091, 1.14], [8.935, 6.938, 1.05], [2.122, 10.756, 9.264], [2.973, 4.841, 4.488], [8.824, 2.64, 9.631], [0.565, 9.746, 5.513], [4.4, 4.317, 1.564], [4.491, 3.926, 9.672], [0.715, 5.775, 2.573], [8.51, 1.329, 1.908], [8.059, 10.446, 7.685], [4.882, 9.088, 8.577], [8.002, 5.669, 6.309], [0.681, 7.833, 10.321], [5.893, 1.225, 5.589], [6.515, 2.508, 0.045], [5.83, 9.568, 3.852], [3.972, 6.341, 10.715], [1.719, 3.235, 2.312], [8.907, 0.024, 5.043], [0.642, 3.213, 8.476], [4.945, 6.197, 7.313], [6.934, 8.551, 5.933], [7.627, 4.834, 10.527], [5.613, 2.507, 3.346], [3.222, 10.706, 6.452], [10.625, 0.673, 8.093], [5.614, 3.993, 5.55], [5.905, 0.382, 1.696], [6.854, 3.514, 8.27], [7.796, 7.697, 3.51], [2.266, 7.758, 2.013], [3.887, 9.446, 0.374]], "Si": [[6.453, 8.218, 4.411], [6.245, 2.68, 4.86], [7.399, 3.409, 9.809], [2.101, 2.611, 0.807], [0.346, 4.19, 2.513], [8.642, 8.088, 2.17], [0.103, 2.12, 7.406], [3.875, 4.767, 0.099]], "W": [[7.491, 0.178, 0.938], [2.657, 9.442, 1.587], [0.418, 6.931, 8.555], [3.442, 10.222, 8.203]], "Zn": [[7.207, 10.543, 5.942], [5.165, 4.272, 7.644], [8.298, 6.588, 9.974], [6.888, 6.984, 7.178], [1.587, 8.23, 6.125], [10.531, 3.334, 10.189], [4.719, 1.901, 10.229], [2.403, 4.0, 8.686], [8.724, 0.819, 9.007], [8.29, 3.924, 6.957], [4.115, 6.219, 5.519], [2.086, 6.479, 3.685], [10.152, 9.838, 3.968], [10.511, 0.84, 1.461], [6.848, 9.41, 8.804], [4.22, 1.673, 6.624], [8.643, 4.974, 1.386], [6.191, 3.495, 1.705], [9.876, 10.04, 6.846], [3.667, 3.524, 3.231], [0.373, 7.202, 1.267], [2.314, 3.473, 5.602]]}}, "run_times": ["r²SCAN response to a field in our DFT code, 4 runs (96 to 102 atoms): 29 to 36 s each on one H100."]}